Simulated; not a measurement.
{"formula": "Zr3Al2O", "space_group": "P4_132", "property": "surface energy and work function", "of": {"face": "(1 1 0)", "termination": "half a plane of Zr2O2, with Zr at 0.46 Å beneath it as cut"}, "method": {"name": "r²SCAN on a slab", "program": "dft", "known_error": "In our r²SCAN tests, work functions were 0.2 eV too low on average and up to 0.7 (37 faces of 16 crystals), and five elements' mean surface energies within 21% of measurement; compounds' are untested."}, "notes": ["The surface stress is rough: in our test on one face of a metal, it went from 0.8 to 1.9 N/m with the mesh and the thickness.", "The cut leaves half of one plane on each side, and a face that ends in a whole plane can have very different values.", "The cut breaks 23.4 Zr–Al (3.02 to 3.15 Å), 15.6 Zr–Zr (3.06 to 3.11 Å), 10.4 Zr–O (2.30 Å) and 2.6 Al–Al (2.72 Å) bonds per nm², for the two new faces together.", "The slab is bare and stoichiometric. A learned potential (PET-OMat) chose its cut and starting positions, from which r²SCAN relaxed it. A reconstruction may have been missed, and no other thickness was tried."], "structure": {"cell": {"a": 7.368}, "sites": [["Zr", "12d", 0.125, 0.2055, 0.4555], ["Al", "8c", 0.0722, 0.0722, 0.0722], ["O", "4a", 0.375, 0.375, 0.375]], "relaxed_in": "r²SCAN", "starting_structure": "a calculated one from the Alexandria database", "slab": {"atoms": 48, "thickness_A": 10.4, "surface_cell": {"a": 7.37, "b": 10.42, "gamma": 90.0}}}, "values": {"surface_energy_J_per_m2": 2.07, "work_function_eV": 3.31, "tensile_surface_stress_averaged_over_directions_N_per_m": 0.8, "outer_atoms_move_out_from_slab_middle_A": {"O": -0.24, "Zr": -0.22}}, "ground_state": {"method": "r²SCAN", "program": "dft", "energy_above_hull_meV_per_atom": 4, "magnetic_order": "none"}, "notes_on_the_results": {"notes": ["Another cut of this face gives 1.86 J/m²."]}, "run_times": {"this_property": ["The learned potential PET-OMat, first guess at the structure, which DFT may not use (24 atoms): 7 s on 4 vCPUs (AMD EPYC).", "The learned potential PET-OMat, screening and relaxations of candidate slabs, 5 runs: from 48 s (at most 112 atoms, 1 face) to 3.4 min (at most 200 atoms, 3 faces) on 16 vCPUs (AMD EPYC), summing to 9.5 min.", "r²SCAN relaxation in a fixed cell, 5 runs (cell with vacuum): from 53 s (48 atoms, 25 k-points, 5 steps) to 89 s (48 atoms, 20 k-points, 7 steps) on 16 vCPUs (AMD EPYC), summing to 5.8 min.", "r²SCAN single point, 7 runs: from 29 s (24 atoms, 576 k-points) to 87 s (72 atoms, 36 k-points, cell with vacuum) on 16 vCPUs (AMD EPYC), summing to 7.0 min.", "r²SCAN single point (24 atoms, 576 k-points): 6.5 min on 4 vCPUs (Intel Xeon Platinum 8259CL).", "Together these used 6.4 vCPU-hours.", "These runs were for 5 cuts of its faces together."]}}